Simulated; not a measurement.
{"formula": "LiCaAlF6", "space_group": "P-31c", "property": "band gap", "method": {"name": "HSE06, without phonons or spin–orbit coupling, but for the values that name the coupling", "program": "dft"}, "notes": ["HSE06's band edges were sought on its k-mesh, at points where the ground state's bands lie at or near their edges, and where its own levels pointed to a narrower gap. So a place that symmetry doesn't fix is usually taken from those bands, and is only rough.", "Coordinates of k are in the reciprocal axes of the conventional cell."], "values": {"band_gap_eV": 10.22, "gap_type": "indirect", "valence_top_at": "near k = (0.24, 0.19, 0.04)", "conduction_bottom_at": "Γ", "least_direct_gap_eV": 10.26, "least_direct_gap_at": "Γ", "band_gap_with_spin_orbit_eV": 10.22}, "measured": ["The measured band gap is 12.65 eV, between 10 and 300 K, from reflection and excitation spectra, on a high-purity crystal, taken here to be of the form with space group P-31c (Kirm et al., 2005).", "A measured gap includes the effects of vibrations and of spin–orbit coupling, which usually narrow it, and an optical one is lower again by the exciton's binding. Where the gap is indirect, a value that isn't said to be direct or indirect may be the lowest direct gap.", "Measured: band gap 12.65 eV (Li2ZrF6 type).", "Measured: optical gap 10.7 eV (optical absorption edge).", "Measured: optical gap 11.07 eV (VUV absorption edge at 112 nm)."], "structure": {"cell": {"a": 4.987, "c": 9.653}, "sites": [["Li", "2c", "1/3", "2/3", 0.25], ["Ca", "2b", 0, 0, 0], ["Al", "2d", "2/3", "1/3", 0.25], ["F", "12i", 0.0284, 0.3755, 0.6434]], "relaxed_in": "r²SCAN", "starting_structure": "a measured one from the Crystallography Open Database"}, "ground_state": {"method": "r²SCAN", "program": "dft", "energy_above_hull_meV_per_atom": 0, "band_gap_eV": 8.81, "magnetic_order": "none"}, "notes_on_the_results": {"notes": ["Spin–orbit coupling doesn't change the gap in r²SCAN on this structure, and so is taken not to change HSE06's."], "on_the_method": {"known_error": "In our tests on 19 halides to which it gave over 6 eV, HSE06 was 2 eV narrower than the measured gap on average."}}, "run_times": {"this_property": ["HSE06 single point with band energies (18 atoms, 32 k-points, bands at 2 k-points): 17 s on 16 vCPUs (AMD EPYC).", "r²SCAN+SOC single point with band energies (18 atoms, 48 k-points, with a search for the band edges over many further k-points): 13 s on 16 vCPUs (AMD EPYC).", "Together these used 8.0 vCPU-minutes.", "Of these, the runs added for a study of the band edges with spin–orbit coupling (methods run: r²SCAN+SOC) used 3.5 vCPU-minutes.", "A calculation may also rest on runs that weren't added for it."]}}